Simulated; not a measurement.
{"formula": "Ca3RhAu2", "space_group": "Pnma", "property": "Mössbauer parameters", "of": {"nucleus": "197Au"}, "method": {"name": "r²SCAN", "program": "dft", "known_error": "Those of linear gold(I) were 11 to 38% too small, and those of square-planar gold(III) up to 1.9 mm/s off, most of all where the measured one is near zero."}, "notes": ["Spin–orbit coupling is left out, which can move the gradients at and beside Au. In our tests it moved some heavy elements' by next to nothing, and Bi's in Bi₂Se₃ by over half.", "The line was fitted to shifts from −1.47 to +2.45 mm/s, so one outside that range may be further off."], "structure": {"cell": {"a": 11.842, "b": 4.317, "c": 11.608}, "sites": [["Ca", "4c", 0.0439, 0.25, 0.1272], ["Ca", "4c", 0.2315, 0.25, 0.7905], ["Ca", "4c", 0.3842, 0.25, 0.0517], ["Rh", "4c", 0.128, 0.25, 0.3725], ["Au", "4c", 0.3115, 0.25, 0.5031], ["Au", "4c", 0.4961, 0.25, 0.8076]], "relaxed_in": "r²SCAN", "starting_structure": "a calculated one from the Alexandria database"}, "values": {"sites": {"Au1": {"isomer_shift_mm_per_s": null, "quadrupole_splitting_mm_per_s": -2.56, "Vzz_1e21_V_per_m2": -24.1, "asymmetry": 0.1, "Vzz_axis": "towards a neighbouring Rh"}, "Au2": {"isomer_shift_mm_per_s": null, "quadrupole_splitting_mm_per_s": 2.38, "Vzz_1e21_V_per_m2": 21.2, "asymmetry": 0.61, "Vzz_axis": "at 90° to its shortest bond (to Rh)"}}}, "ground_state": {"method": "r²SCAN", "program": "dft", "energy_above_hull_meV_per_atom": 38, "magnetic_order": "none"}, "notes_on_the_results": {"notes": ["The parameters are for atoms at rest. Velocities are for the γ ray of 77.3 keV. The splitting has the sign of eQVzz, for the ground level's tabulated quadrupole moment Q of +547 mb (Stone, IAEA, INDC(NDS)-0833, 2021). A site's number counts its element's sites in the structure's order.", "At Au1 the isomer shift comes out as +6.49 mm/s.", "At Au2 the isomer shift comes out as +6.58 mm/s.", "By Löwdin's projections in the DFT code, Au1's d orbitals hold 9.71 electrons, and dxy + dx²−y² − (dxz + dyz)/2 − dz² is +0.04, with z along the axis of Vzz; Au2's d orbitals hold 9.68 electrons, and dxy + dx²−y² − (dxz + dyz)/2 − dz² is −0.03, with z along the axis of Vzz. These counts move charge from anions to cations, so they compare only between sites with like neighbours, and to about 0.03 electron. A positive imbalance makes Vzz more positive, but uneven p orbitals, which aren't counted, often outweigh it.", "The isomer shift is against a source in Pt, from the density at the nucleus by a straight line that is fitted to the measured shifts of 12 sites. It misses those by nearly a fifth of their range, so the shift isn't given as a value."]}, "run_times": {"this_property": ["r²SCAN single point with electric field gradients (24 atoms, 320 k-points): 42 s on 16 vCPUs (Intel Xeon).", "r²SCAN single point with electric field gradients on a coarser k-mesh as a check (24 atoms, 144 k-points): 2.9 min on 4 vCPUs (Intel Xeon).", "r²SCAN single point (24 atoms, 144 k-points): 69 s on 16 vCPUs (Intel Xeon).", "Together these used 41 vCPU-minutes."]}}